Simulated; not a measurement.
{"formula": "SiS2", "space_group": "Ibam", "property": "relaxed structure and ground state", "method": {"name": "revPBE", "program": "dft", "in_general": "The crystal is relaxed with density functional theory in a plane-wave PAW code, using revPBE, a GGA functional, with spin. DFT starts from a learned potential's guess (PET-MAD or PET-OMat) where that lies near the starting structure, and from the starting structure too where the guess goes far. A few collinear magnetic orders are tried wherever a moment survives, and the relaxation keeps the starting symmetry unless such an order lowers it. All this is at 0 K, for perfectly ordered crystals, without zero-point energy, spin–orbit coupling, a Hubbard U or long-range dispersion forces."}, "caution": "Some of these results are doubtful; see the notes after them.", "structure": {"cell": {"a": 7.667, "b": 13.413, "c": 5.619}, "sites": [["Si", "4a", 0, 0, 0.25], ["S", "8j", 0.151, 0.0863, 0]], "relaxed_in": "revPBE", "starting_structure": "a measured one from the Crystallography Open Database", "before_relaxation": {"space_group": "Ibam", "cell": {"a": 5.6, "b": 9.55, "c": 5.53}, "sites": [["Si", "4a", 0, 0, 0.25], ["S", "8j", 0.208, 0.119, 0]]}}, "values": {"volume_Å3_per_atom": 48.15, "density_g_per_cm3": 1.06, "formation_energy_eV_per_atom": -0.697, "band_gap_eV": 3.33, "least_direct_gap_eV": 3.69, "magnetic_order": "none"}, "measured": ["Measured at an unlisted temperature: a = 5.600 Å, b = 9.550 Å and c = 5.530 Å (Zintl and Loosen, Zeitschrift für Physikalische Chemie, 1935; COD 1010272). Cells that old were often given in kX units, and so may be 0.2% too short. The relaxed volume is 95.4% larger. In the measured cell, the relaxed fractional coordinates put the farthest atom 0.45 Å from its measured place."], "notes_on_the_results": {"notes": ["Relaxed SiS₂: space group Ibam, 6 atoms in the primitive cell, 48.15 Å³ per atom, 1.06 g/cm³", "Neighbours: Si has 4 S at 2.16 Å [SiS₄ tetrahedron, angles 99 to 115°]. S has 2 Si at 2.16 Å (81° apart). The shortest Si–Si distance is 2.81 Å.", "The strongest bonds, judged by their lengths, form chains, and the shortest contact between those is S–S at 5.43 Å.", "DFT ends in this structure from a learned potential's guess, which lay near the starting structure.", "Formation energy: −0.697 eV per atom, from Si (space group Fd-3m) and orthorhombic S₈ (space group Fddd).", "Magnetism: no moments survive from a start with parallel spins.", "Band gap (revPBE): 3.33 eV, indirect, from the zone-boundary point k = (0.5, 0.5, 0) to a point near k = (0, 1, 0.38). The least direct gap is 3.69 eV, at a point near k = (0, 1, 0.22). Here k is in the reciprocal axes of the conventional cell."], "on_the_method": {"caveats": ["Its layers, chains or molecules are all but unbound in this functional, so its volume probably depends on where the relaxation stopped."]}}, "run_times": {"this_calculation": ["revPBE single point (6 atoms, 72 k-points, spin-polarised): 4 s on 4 vCPUs (AMD EPYC).", "revPBE relaxation, 3 runs (6 atoms): from 4 s (32 k-points, 2 steps) to 10 s (72 k-points, 14 steps) on 4 vCPUs (AMD EPYC), summing to 19 s.", "revPBE single point with band energies, 2 runs (6 atoms, 32 k-points): 5 s (bands at 44 k-points) and 5 s (bands at 21 k-points) on 4 vCPUs (AMD EPYC).", "Together these used 2.2 vCPU-minutes."]}}